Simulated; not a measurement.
{"formula": "CePdZn", "space_group": "Pnma", "property": "orbital make-up of the electronic states", "method": {"name": "r²SCAN, with Löwdin's projections of the states", "program": "our DFT code", "known_error": "In our tests on 61 crystals, our DFT code and VASP agreed within 0.05 eV on a centre and 1 point on a share nine times in ten, but another choice of orbitals often changes a share by 10 to 60% of itself, and typically moves a centre by 0.1 eV, or by 0.3 for an early metal's d and 0.7 for a metal's p."}, "notes": ["Our DFT code projects the states on free atoms' orbitals, made orthogonal by Löwdin's method, and our own script averages over energy, so counts and shares are approximate.", "The remaining notes are on the crystal's structure and ground state.", "r²SCAN leaves the 4f electron of trivalent Ce at the Fermi level, which can make an insulator a metal. A partly filled 4f shell has several states in r²SCAN, and a calculation can end in one that is up to 0.1 eV per atom above the lowest.", "r²SCAN can give a metal moments that are too large, or that the real one lacks, and can choose the wrong order."], "caution": "The crystal's structure or ground state is in some doubt; see the notes after the results.", "values": {"filled_shells": null, "shares_at_the_fermi_level_percent": null}, "structure": {"cell": {"a": 7.024, "b": 4.448, "c": 7.968}, "sites": [["Ce", "4c", 0.0317, 0.25, 0.1954], ["Pd", "4c", 0.2708, 0.25, 0.895], ["Zn", "4c", 0.1551, 0.25, 0.5705]], "relaxed_in": "r²SCAN", "starting_structure": "a calculated one from the Materials Project"}, "ground_state": {"method": "r²SCAN", "program": "our DFT code", "energy_above_hull_meV_per_atom": 0, "magnetic_order": "ferromagnetic", "kind_of_order_is_decided_in_this_method": false}, "notes_on_the_results": {"notes": ["A run for this analysis departs from the ground state's: a moment differs by 2.30 μB. So one of the two isn't converged, or they are in different states. For that reason its figures, which follow, don't count as the crystal's values. Filled states per atom, of the shells that this analysis covers, with their centre, and in brackets their mean energies around the 10% and the 90% mark: Ce 5d, 2.4 electrons at −2.23 eV (−5.15 to −0.21); Ce 4f, 1.2 electrons at −0.25 eV (−1.80 to −0.07); Pd 4d, 9.3 electrons at −3.39 eV (−4.33 to −2.61); Zn 3d, 9.9 electrons at −7.22 eV (−7.33 to −7.10). Energies are from the Fermi level, and states are counted down to −12 eV, or −17 for Ce 5d and Zn 3d. A shell may have gaps between its marks, and a little weight in a distant band can pull either one far out. The d shell of Ce is wide enough to take in part of its neighbours' states, so its count can be too high.", "A run for this analysis departs from the ground state's: a moment differs by 2.30 μB. So one of the two isn't converged, or they are in different states. For that reason its figures, which follow, don't count as the crystal's values. States at the Fermi level, per eV and per atom of each element: Ce 5d 1.078, Ce 4f 1.345, Pd 4d 0.123 and Zn 3d 0.009. So the states there are 33% Ce 5d, 42% Ce 4f, 4% Pd 4d and 21% in other orbitals. The d shell of Ce is wide enough to take in part of its neighbours' states, so its share can be too high. All the states, of both spins, per eV and atom: 1.073 at the Fermi level. Below it they average 1.628 over 0.3 eV and 0.657 over 1.5 eV, and above it 0.710 and 1.583. Within 1.5 eV of the Fermi level, and averaged over about 0.1 eV, that density is highest (3.73) at the upper end of that range. It is lowest (0.28) at −1.15 eV.", "The remaining notes are on the crystal's structure and ground state.", "Learned potentials relaxed some other structures of this formula and put them higher, and DFT didn't calculate them, so one may still be lower.", "The magnetic order is undecided, since the lowest states are too close to rank with confidence."]}, "run_times": {"this_property": ["Our DFT code, r²SCAN single point with density of states (12 atoms, 200 k-points, 1,350-point k-mesh for the density of states, spin-polarised): 6.3 min on 16 vCPUs (AMD EPYC).", "Our DFT code, r²SCAN single point with density of states (12 atoms, 672 k-points, 1,350-point k-mesh for the density of states, spin-polarised): 5.5 min on 32 vCPUs (AMD EPYC).", "Together these used 4.6 vCPU-hours."]}}